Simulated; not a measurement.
{"material": "amorphous Sc₀.₈Zr₀.₂O₁.₆ on monolayer WSe₂", "family": "amorphous insulators on monolayer channels", "design": {"channel": "WSe2", "host": "Sc", "guest": "Zr", "share": 0.2, "nitrogen": 0}, "what": "one periodic stack of partly crystallised Sc₀.₈Zr₀.₂O₁.₆ and monolayer WSe₂, with two interfaces", "formula": "Sc40W12Zr10H8O84Se24", "method": "A stack is periodic, with one perfect trigonal prismatic sheet of 12 formula units between the two faces of a film of the insulator. The film was melted and quenched alone by the learned potential PET-MAD, with every mass set to 25 u, and four hydrogens on each face, which extra anions balance (two H₂O in an oxide). Restraints kept it within 21 Å, the anions apart, and each hydrogen on an anion near its face. That potential, with D3's dispersion, laid the sheet on the film and set the stack's height. Then r²SCAN+rVV10 relaxed its atoms for up to about eight steps at Γ, and r²SCAN at one other k-point lined up the sheet and the film's middle by the potentials at their atoms. The insulator's edges are medians over 6 cells of the glass alone, which PET-MAD quenched and r²SCAN relaxed. They are from PBE0 with 1/ε∞ of exact exchange, in one snapshot of PET-MAD's zero-point and 300 K vibrations. The sheet is cut from the 2H crystal, as r²SCAN+rVV10 relaxes that. Its edges are the free sheet's in HSE06, each moved as spin–orbit coupling moves r²SCAN's. The code is our DFT code, but for the crystal, the spin–orbit shifts and the glass's ε∞, which are VASP's.", "check_against_measurements": {"summary": "This method failed its check, against 20 barriers for holes by photoemission on MoS₂ and WS₂ of one or more layers. A change of insulator was 1.31 eV off (root mean square), where 0.5 was allowed and predicting no change gives 1.28. The values were 1.0 eV off, and the worst, one each of TiO₂ and ZnO, 2.5 eV. Three changes of channel on silica were 0.95 eV off, against 0.57. Six conduction edges by internal photoemission were from 0.4 eV too low to 1.4 eV too high. These figures are from before hydrogen was tethered to the anions in the melt. The channel's gap, which the barrier for electrons subtracts, is unchecked, as are the density, the permittivity and the bonds.", "properties": {}}, "caveats": ["The barriers rest on the dipoles of the film's faces, which the potential and the assumed amount of hydrogen set, and the standard errors leave that out. The potential feels no long-range field, and nothing keeps a film unpolarised. So a stack's barriers are for the film's middle, between faces whose own can differ by 2 eV. An insulator that is grown on a sheet may meet it quite differently, and its screening of the sheet's gap isn't included.", "A stack has a gap if r²SCAN gives it over 0.3 eV at its one k-point. The others are averaged in, and the mean is unsound if they are the majority.", "By our own rule, a cell is partly crystallised if its cations' strongest Bragg peak is over half a perfect crystal's. Glassy ones have 0.15 to 0.4 of it, and some lie between.", "The hybrid's gaps of these glasses can miss those of real films by about 2 eV either way. Silica's is 9.9 eV against a measured 8.9 (Afanas'ev and Stesmans, 2000).", "The quick quench leaves defects in some films, such as molecules of water, or silicon with under four anions."], "this_stack": {"electron_barrier_ev": 1.586, "hole_barrier_ev": 2.399, "r2scan_gap_at_one_k_point_ev": 2.204}, "mean_of_all_stacks": {"electron_barrier_ev": 1.737, "hole_barrier_ev": 2.249, "percent_with_a_gap": 100.0}, "partly_crystallised": true, "strongest_bragg_peak_of_the_cations": 0.567, "closest_pair_across_without_hydrogen": {"atoms": "Se–O", "angstrom": 2.87}, "hydrogens_on_no_anion": 0, "quench_ps": 15.0, "structure_from_learned_potential": {"lattice_angstrom": [[11.424, 0.0, 0.0], [-5.712, 9.894, 0.0], [0.0, 0.0, 24.971]], "sites_fractional": [["W", 0.171, 0.6482, 0.0651], ["Se", 0.8378, 0.3126, 0.9977], ["Se", 0.8372, 0.3126, 0.1307], ["W", 0.3375, 0.9811, 0.0654], ["Se", 0.0054, 0.6486, 0.9984], ["Se", 0.0033, 0.6474, 0.1313], ["W", 0.1717, 0.1478, 0.0652], ["Se", 0.8384, 0.8141, 0.9978], ["Se", 0.8373, 0.8146, 0.1304], ["W", 0.3373, 0.4814, 0.0649], ["Se", 0.0059, 0.1479, 0.9981], ["Se", 0.0043, 0.1476, 0.1315], ["W", 0.5039, 0.8143, 0.0644], ["Se", 0.1708, 0.4816, 0.9983], ["Se", 0.1699, 0.4807, 0.1312], ["W", 0.5045, 0.3131, 0.0647], ["Se", 0.1719, 0.9817, 0.9984], ["Se", 0.1705, 0.9815, 0.1321], ["W", 0.6712, 0.6477, 0.0643], ["Se", 0.3381, 0.3146, 0.9985], ["Se", 0.3393, 0.3157, 0.1316], ["W", 0.8384, 0.9813, 0.0642], ["Se", 0.504, 0.6473, 0.998], ["Se", 0.5046, 0.6482, 0.1306], ["W", 0.6709, 0.1472, 0.0643], ["Se", 0.3371, 0.8147, 0.9984], ["Se", 0.338, 0.8143, 0.1317], ["W", 0.8391, 0.4794, 0.064], ["Se", 0.5036, 0.1467, 0.9982], ["Se", 0.5052, 0.1479, 0.1317], ["W", 0.0053, 0.8153, 0.0648], ["Se", 0.6719, 0.4802, 0.9979], ["Se", 0.6735, 0.4804, 0.1299], ["W", 0.0039, 0.3139, 0.0646], ["Se", 0.6712, 0.9805, 0.9977], ["Se", 0.6711, 0.9809, 0.1307], ["O", 0.5859, 0.4789, 0.529], ["O", 0.8044, 0.9489, 0.2503], ["Sc", 0.9668, 0.3585, 0.626], ["Sc", 0.8835, 0.0308, 0.4852], ["O", 0.6899, 0.2336, 0.735], ["O", 0.2464, 0.221, 0.6613], ["O", 0.2186, 0.2141, 0.3872], ["O", 0.6015, 0.1567, 0.4636], ["O", 0.8423, 0.2005, 0.4981], ["Sc", 0.7155, 0.0355, 0.3072], ["O", 0.918, 0.2198, 0.7391], ["O", 0.3393, 0.4109, 0.58], ["O", 0.62, 0.5827, 0.2305], ["O", 0.2191, 0.8576, 0.7035], ["Sc", 0.067, 0.1096, 0.5925], ["O", 0.3554, 0.8598, 0.5762], ["O", 0.895, 0.9359, 0.5566], ["Sc", 0.0567, 0.3476, 0.4921], ["O", 0.9219, 0.7045, 0.7297], ["O", 0.5005, 0.1905, 0.5491], ["O", 0.0996, 0.1398, 0.2903], ["O", 0.8839, 0.4796, 0.899], ["O", 0.7556, 0.9184, 0.6741], ["O", 0.4727, 0.8472, 0.4578], ["O", 0.7648, 0.3842, 0.5524], ["Sc", 0.9299, 0.4093, 0.2995], ["O", 0.2445, 0.4643, 0.4548], ["O", 0.9092, 0.4528, 0.6805], ["O", 0.2931, 0.005, 0.4654], ["Sc", 0.3201, 0.0064, 0.5519], ["O", 0.4315, 0.5426, 0.6901], ["Sc", 0.0088, 0.9468, 0.259], ["Sc", 0.0929, 0.2266, 0.7103], ["O", 0.1766, 0.935, 0.2664], ["O", 0.5841, 0.7038, 0.5345], ["O", 0.8738, 0.6844, 0.428], ["O", 0.9828, 0.4169, 0.4334], ["Zr", 0.3137, 0.5813, 0.2943], ["Zr", 0.0621, 0.2359, 0.3476], ["O", 0.1836, 0.6666, 0.2723], ["O", 0.068, 0.1839, 0.5131], ["Sc", 0.4108, 0.3674, 0.7192], ["O", 0.5582, 0.3667, 0.6448], ["Sc", 0.099, 0.8192, 0.4541], ["O", 0.396, 0.0697, 0.3586], ["Sc", 0.7119, 0.6674, 0.487], ["Sc", 0.2455, 0.0897, 0.3235], ["Sc", 0.3897, 0.2659, 0.5975], ["O", 0.5668, 0.4521, 0.772], ["O", 0.3698, 0.6833, 0.3711], ["O", 0.8804, 0.7515, 0.254], ["Sc", 0.8669, 0.8376, 0.3889], ["O", 0.4194, 0.4939, 0.3286], ["Zr", 0.9612, 0.7965, 0.5843], ["O", 0.1667, 0.7617, 0.3874], ["Sc", 0.45, 0.0026, 0.4211], ["Zr", 0.7514, 0.5085, 0.3728], ["Sc", 0.4559, 0.4226, 0.2606], ["Zr", 0.0663, 0.6667, 0.6954], ["O", 0.126, 0.8403, 0.539], ["O", 0.5052, 0.755, 0.2649], ["O", 0.7189, 0.7505, 0.7519], ["Sc", 0.38, 0.8495, 0.6657], ["Sc", 0.1691, 0.6785, 0.5646], ["O", 0.5969, 0.1012, 0.2703], ["Zr", 0.406, 0.5098, 0.5105], ["Sc", 0.7602, 0.0979, 0.6851], ["O", 0.755, 0.4162, 0.4466], ["O", 0.0362, 0.4511, 0.5544], ["O", 0.0897, 0.5516, 0.7562], ["Sc", 0.9053, 0.505, 0.4984], ["Sc", 0.3259, 0.5538, 0.6241], ["O", 0.7003, 0.8678, 0.3452], ["O", 0.4013, 0.7373, 0.7321], ["Zr", 0.7813, 0.2275, 0.4195], ["Sc", 0.7884, 0.5486, 0.2448], ["O", 0.6467, 0.4266, 0.2962], ["Sc", 0.6921, 0.74, 0.2788], ["O", 0.5294, 0.5927, 0.4376], ["O", 0.0264, 0.9063, 0.3417], ["O", 0.151, 0.4172, 0.6699], ["O", 0.7442, 0.8471, 0.4501], ["O", 0.0075, 0.6624, 0.6167], ["Sc", 0.4837, 0.816, 0.5384], ["O", 0.3163, 0.4739, 0.2359], ["Sc", 0.5851, 0.2829, 0.789], ["O", 0.3652, 0.0726, 0.6349], ["Sc", 0.5538, 0.1831, 0.672], ["Zr", 0.8922, 0.38, 0.7532], ["O", 0.9208, 0.5798, 0.3237], ["Zr", 0.7576, 0.6104, 0.783], ["O", 0.3763, 0.3211, 0.4759], ["Sc", 0.7079, 0.5005, 0.5927], ["O", 0.7492, 0.2132, 0.6268], ["O", 0.6394, 0.0478, 0.3806], ["Sc", 0.6858, 0.1714, 0.549], ["O", 0.7611, 0.3226, 0.352], ["O", 0.8916, 0.2077, 0.3083], ["Zr", 0.5564, 0.7753, 0.4044], ["Sc", 0.5533, 0.2282, 0.3197], ["O", 0.2495, 0.3605, 0.7578], ["O", 0.8486, 0.6424, 0.5302], ["Sc", 0.1775, 0.5906, 0.4143], ["O", 0.7886, 0.4473, 0.7959], ["Sc", 0.2287, 0.0424, 0.6955], ["O", 0.5568, 0.0061, 0.6822], ["O", 0.5448, 0.3533, 0.3935], ["O", 0.2292, 0.1195, 0.5535], ["O", 0.7715, 0.7049, 0.6234], ["O", 0.1123, 0.6516, 0.4823], ["Sc", 0.8971, 0.8699, 0.706], ["Sc", 0.3987, 0.3982, 0.3975], ["Sc", 0.0903, 0.7671, 0.316], ["O", 0.7228, 0.6633, 0.3485], ["O", 0.3966, 0.2302, 0.281], ["O", 0.0485, 0.9445, 0.6405], ["Sc", 0.1992, 0.1326, 0.4699], ["O", 0.9672, 0.1777, 0.6363], ["O", 0.0551, 0.0358, 0.7342], ["O", 0.2195, 0.6554, 0.6453], ["O", 0.1279, 0.4415, 0.3361], ["Sc", 0.5617, 0.3158, 0.481], ["Sc", 0.2561, 0.5347, 0.7359], ["O", 0.9293, 0.1486, 0.4106], ["O", 0.5037, 0.758, 0.6281], ["O", 0.8746, 0.4388, 0.2324], ["O", 0.4221, 0.1886, 0.7336], ["Sc", 0.5643, 0.7416, 0.7054], ["O", 0.6646, 0.9772, 0.5556], ["O", 0.5644, 0.2164, 0.8597], ["O", 0.8074, 0.6745, 0.8577], ["O", 0.32, 0.6188, 0.5454], ["Sc", 0.7061, 0.8428, 0.5974], ["O", 0.0211, 0.9589, 0.452], ["H", 0.497, 0.7477, 0.2263], ["H", 0.7933, 0.9664, 0.2132], ["H", 0.1922, 0.6951, 0.2354], ["H", 0.5196, 0.0433, 0.2485], ["H", 0.811, 0.7516, 0.8747], ["H", 0.8021, 0.407, 0.8837], ["H", 0.8799, 0.5588, 0.8877], ["H", 0.5312, 0.1778, 0.8942]]}, "structure_after_r2scan": {"lattice_angstrom": [[11.424, 0.0, 0.0], [-5.712, 9.894, 0.0], [0.0, 0.0, 24.971]], "sites_fractional": [["W", 0.1464, 0.6189, 0.0648], ["Se", 0.8131, 0.2836, 0.9974], ["Se", 0.8132, 0.2845, 0.1314], ["W", 0.3128, 0.9525, 0.0652], ["Se", 0.9809, 0.6198, 0.9975], ["Se", 0.9793, 0.6201, 0.1311], ["W", 0.1479, 0.1198, 0.0645], ["Se", 0.8136, 0.7863, 0.9969], ["Se", 0.8128, 0.7858, 0.1304], ["W", 0.3135, 0.4533, 0.0646], ["Se", 0.9814, 0.1198, 0.9975], ["Se", 0.9809, 0.1194, 0.1312], ["W", 0.4801, 0.7852, 0.0641], ["Se", 0.1466, 0.4531, 0.9976], ["Se", 0.1463, 0.4523, 0.1318], ["W", 0.4802, 0.2851, 0.0645], ["Se", 0.1477, 0.9533, 0.9975], ["Se", 0.1448, 0.9524, 0.1318], ["W", 0.6468, 0.6192, 0.0638], ["Se", 0.3143, 0.2866, 0.9977], ["Se", 0.3147, 0.2873, 0.1316], ["W", 0.8138, 0.9529, 0.0639], ["Se", 0.4797, 0.6188, 0.997], ["Se", 0.4813, 0.6197, 0.1308], ["W", 0.6467, 0.1191, 0.0645], ["Se", 0.3127, 0.786, 0.998], ["Se", 0.3138, 0.7854, 0.1316], ["W", 0.8149, 0.451, 0.0638], ["Se", 0.4792, 0.1183, 0.9978], ["Se", 0.4802, 0.1191, 0.1319], ["W", 0.9803, 0.7868, 0.064], ["Se", 0.6476, 0.4515, 0.9973], ["Se", 0.6492, 0.4523, 0.1302], ["W", 0.98, 0.286, 0.0645], ["Se", 0.6466, 0.9525, 0.9974], ["Se", 0.6464, 0.9523, 0.131], ["O", 0.571, 0.4695, 0.5401], ["O", 0.8126, 0.9543, 0.2499], ["Sc", 0.9797, 0.3691, 0.6284], ["Sc", 0.8893, 0.0342, 0.4888], ["O", 0.6989, 0.2436, 0.7328], ["O", 0.2562, 0.2338, 0.6619], ["O", 0.2277, 0.2242, 0.386], ["O", 0.6209, 0.1824, 0.4552], ["O", 0.8431, 0.1948, 0.4938], ["Sc", 0.7128, 0.0257, 0.3054], ["O", 0.9241, 0.2281, 0.7385], ["O", 0.3257, 0.4103, 0.5788], ["O", 0.6315, 0.594, 0.2299], ["O", 0.2289, 0.8672, 0.7018], ["Sc", 0.0826, 0.1267, 0.594], ["O", 0.3592, 0.8666, 0.5781], ["O", 0.9063, 0.9493, 0.5594], ["Sc", 0.0489, 0.3536, 0.4935], ["O", 0.9322, 0.7166, 0.73], ["O", 0.5128, 0.1916, 0.5477], ["O", 0.1009, 0.1475, 0.2893], ["O", 0.8433, 0.438, 0.9028], ["O", 0.7614, 0.9261, 0.6736], ["O", 0.478, 0.8585, 0.4604], ["O", 0.7677, 0.3944, 0.5398], ["Sc", 0.9297, 0.4082, 0.3015], ["O", 0.2342, 0.4684, 0.4556], ["O", 0.9186, 0.4635, 0.6813], ["O", 0.3069, 0.0219, 0.4664], ["Sc", 0.3276, 0.0164, 0.5539], ["O", 0.4382, 0.5498, 0.6895], ["Sc", 0.0171, 0.954, 0.259], ["Sc", 0.1006, 0.2352, 0.7123], ["O", 0.1842, 0.9434, 0.2662], ["O", 0.5834, 0.7033, 0.5356], ["O", 0.9238, 0.7009, 0.4226], ["O", 0.9608, 0.4198, 0.4334], ["Zr", 0.3247, 0.5952, 0.295], ["Zr", 0.0732, 0.2427, 0.3487], ["O", 0.2052, 0.6901, 0.274], ["O", 0.0745, 0.1958, 0.5145], ["Sc", 0.417, 0.3755, 0.7196], ["O", 0.5716, 0.3765, 0.6446], ["Sc", 0.1182, 0.8328, 0.4531], ["O", 0.4022, 0.0751, 0.3571], ["Sc", 0.7004, 0.6567, 0.4864], ["Sc", 0.2537, 0.0976, 0.3235], ["Sc", 0.4061, 0.2877, 0.5948], ["O", 0.5762, 0.4613, 0.7711], ["O", 0.3797, 0.6888, 0.3732], ["O", 0.8917, 0.7571, 0.2565], ["Sc", 0.8846, 0.846, 0.3927], ["O", 0.4332, 0.5067, 0.3266], ["Zr", 0.971, 0.81, 0.5839], ["O", 0.189, 0.7774, 0.3867], ["Sc", 0.4574, 0.0145, 0.4213], ["Zr", 0.7574, 0.5161, 0.3702], ["Sc", 0.4632, 0.4337, 0.2583], ["Zr", 0.0729, 0.6756, 0.695], ["O", 0.1337, 0.8472, 0.5385], ["O", 0.5206, 0.7731, 0.2681], ["O", 0.7272, 0.7589, 0.7517], ["Sc", 0.3883, 0.8551, 0.6658], ["Sc", 0.1702, 0.682, 0.5644], ["O", 0.5996, 0.1027, 0.2725], ["Zr", 0.4002, 0.5147, 0.5103], ["Sc", 0.7696, 0.1087, 0.6821], ["O", 0.7233, 0.4931, 0.452], ["O", 0.0447, 0.4568, 0.5575], ["O", 0.0977, 0.5607, 0.7564], ["Sc", 0.9009, 0.5327, 0.4866], ["Sc", 0.3295, 0.5591, 0.6247], ["O", 0.7176, 0.8744, 0.3462], ["O", 0.4104, 0.746, 0.7322], ["Zr", 0.7937, 0.2127, 0.4122], ["Sc", 0.8005, 0.5539, 0.2426], ["O", 0.6573, 0.4363, 0.2937], ["Sc", 0.7044, 0.7448, 0.2811], ["O", 0.5239, 0.5976, 0.4383], ["O", 0.0387, 0.9198, 0.342], ["O", 0.1594, 0.4255, 0.672], ["O", 0.7512, 0.8455, 0.4519], ["O", 0.0097, 0.6691, 0.6162], ["Sc", 0.4879, 0.8233, 0.5406], ["O", 0.3253, 0.4887, 0.2358], ["Sc", 0.5945, 0.2919, 0.7868], ["O", 0.3736, 0.0892, 0.6337], ["Sc", 0.5613, 0.193, 0.6702], ["Zr", 0.9005, 0.3884, 0.7541], ["O", 0.9302, 0.5827, 0.3215], ["Zr", 0.7669, 0.6197, 0.783], ["O", 0.3836, 0.3323, 0.4739], ["Sc", 0.7218, 0.5101, 0.593], ["O", 0.7618, 0.2297, 0.6233], ["O", 0.635, 0.025, 0.3817], ["Sc", 0.6966, 0.1831, 0.5458], ["O", 0.7602, 0.3277, 0.3565], ["O", 0.8808, 0.2049, 0.3218], ["Zr", 0.5677, 0.7951, 0.406], ["Sc", 0.5575, 0.2388, 0.3193], ["O", 0.258, 0.37, 0.7594], ["O", 0.8485, 0.658, 0.5308], ["Sc", 0.1853, 0.5998, 0.4137], ["O", 0.7959, 0.4558, 0.7949], ["Sc", 0.2374, 0.0524, 0.6948], ["O", 0.5659, 0.017, 0.678], ["O", 0.546, 0.3516, 0.3876], ["O", 0.242, 0.1342, 0.553], ["O", 0.7824, 0.7164, 0.625], ["O", 0.1177, 0.6561, 0.4812], ["Sc", 0.9041, 0.8787, 0.7051], ["Sc", 0.4126, 0.4086, 0.3954], ["Sc", 0.0983, 0.775, 0.3173], ["O", 0.7334, 0.6705, 0.3519], ["O", 0.4012, 0.2416, 0.2805], ["O", 0.0616, 0.957, 0.6402], ["Sc", 0.2054, 0.1445, 0.4709], ["O", 0.9745, 0.1856, 0.6378], ["O", 0.064, 0.0449, 0.7337], ["O", 0.2239, 0.661, 0.6457], ["O", 0.1324, 0.4486, 0.3353], ["Sc", 0.5659, 0.324, 0.4824], ["Sc", 0.2644, 0.5444, 0.7375], ["O", 0.946, 0.15, 0.4128], ["O", 0.5089, 0.7651, 0.6282], ["O", 0.8748, 0.4316, 0.2334], ["O", 0.4312, 0.1975, 0.7332], ["Sc", 0.5727, 0.7483, 0.7052], ["O", 0.6747, 0.9829, 0.5542], ["O", 0.5829, 0.2259, 0.8591], ["O", 0.8102, 0.6697, 0.8591], ["O", 0.3232, 0.628, 0.5459], ["Sc", 0.7123, 0.8477, 0.5972], ["O", 0.0314, 0.9672, 0.454], ["H", 0.5146, 0.7718, 0.2294], ["H", 0.7987, 0.9666, 0.2125], ["H", 0.2234, 0.7309, 0.2388], ["H", 0.5162, 0.0434, 0.2539], ["H", 0.8225, 0.7464, 0.8794], ["H", 0.7549, 0.3635, 0.8925], ["H", 0.8451, 0.5165, 0.8868], ["H", 0.5258, 0.1515, 0.8818]]}, "definitions": "The barrier for holes is the channel's valence edge less the insulator's, and that for electrons is the insulator's conduction edge less the channel's. By our own rule, the glass's valence edge passes over one filled level for every 20 anions, which in oxides usually puts it 0.2 to 0.7 eV under the highest, and with nitrogen can put it further. Its conduction edge passes over up to as many empty levels that are spread over fewer than ten atoms.", "run_times": ["r²SCAN and HSE06 on the channel in our DFT code, 2 runs (3 to 12 atoms): 24 to 45 s each on 16 vCPUs (AMD EPYC, Intel Xeon).", "melt, quench and vibrations of the glass with PET-MAD, 6 runs (104 atoms): 4,457 to 4,699 s each on 4 vCPUs (AMD EPYC).", "r²SCAN relaxation of the glass in our DFT code, 6 runs (104 atoms): 127 to 470 s each on 16 vCPUs (AMD EPYC, Intel Xeon).", "levels of the glass in our DFT code, once with HSE06 and twice with dielectric-dependent PBE0, 6 runs (104 atoms): 220 to 714 s each on 16 vCPUs (AMD EPYC, Intel Xeon).", "melt and quench of the film with PET-MAD, 16 runs (142 atoms): 1,875 to 2,496 s each on 4 vCPUs (AMD EPYC).", "relaxation of the sheet on the film with PET-MAD and D3, 16 runs (178 atoms): 267 to 753 s each on 4 vCPUs (AMD EPYC, Intel Xeon).", "r²SCAN+rVV10 relaxation of the stack in our DFT code, 16 runs (178 atoms): 90 to 401 s each on 16 vCPUs (AMD EPYC, Intel Xeon)."]}